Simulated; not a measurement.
{"formula": "Ga2SbAs", "space_group": "P-4m2", "property": "Seebeck coefficient against doping and temperature", "of": {"carriers": "holes"}, "method": {"name": "Boltzmann equation at a constant relaxation time, on HSE06's bands with spin–orbit coupling, as our own script fitted them to its levels and r²SCAN's", "program": "The DFT code and BoltzTraP2 26.3.1", "known_error": "In our tests on five undoped semimetals at 300 K, it had the wrong sign in two, and missed the measured coefficients by 8 to 79 μV/K, while it gave another, Fe₂VAl, a false gap of about 1 eV. In later tests with the DFT code on ScAs and WSi₂, whose bands overlap by over 1 eV, it had the right signs, and missed their small coefficients by up to 7 μV/K. In our tests on 16 doped crystals with gaps under 1 eV in r²SCAN, it missed 66 measured coefficients by 20 μV/K in the median, and nine in ten by under 70."}, "notes": ["BoltzTraP2 interpolated the bands from 200 k-points that symmetry leaves distinct, and misses further points near the edges by about 1 meV.", "Each mass is that of one parabolic band with as many holes and the same conductivity or Seebeck coefficient. Those are of the holes alone, and count the undoped crystal's own among them.", "The values without an axis are for grains of all orientations side by side.", "While one sign of carrier conducts, the coefficient depends on how the relaxation time changes with energy, and not on its length. The second set of values has scattering in proportion to the density of states, which in doped crystals missed measurements by more, nearly always falling short, and sometimes had the wrong sign.", "Doping only moves the Fermi level in the static crystal's bands, which is crude at 10²¹ per cm³. Phonon drag and polarons are left out, and whether the crystal can be so doped or so heated isn't calculated.", "The remaining notes are on the crystal's structure and ground state.", "The ground state's two gaps alone don't show whether spin–orbit coupling has inverted the bands.", "With spin–orbit coupling a gap in r²SCAN+rVV10 is usually too narrow, unless the bands are inverted, so it needn't be nearer the real one than the gap without."], "caution": "Some of these results are doubtful; see the notes after them.", "values": {"net_doping_per_cm3": [1e+18, 1e+19, 1e+20, 1e+21], "seebeck_coefficient_microvolt_per_K": {"300 K": [336, 182, 76, null], "600 K": [469, 295, 141, null], "900 K": [78, 352, 193, null]}, "seebeck_coefficient_with_scattering_by_density_of_states_microvolt_per_K": {"300 K": [203, 73, 35, null], "600 K": [263, 174, 71, null], "900 K": [-236, 172, 106, null]}, "seebeck_coefficient_by_axis_microvolt_per_K": {"a": {"300 K": [324, 176, 76, null], "600 K": [466, 292, 141, null], "900 K": [78, 352, 194, null]}, "c": {"300 K": [369, 197, 75, null], "600 K": [478, 301, 139, null], "900 K": [77, 353, 190, null]}}, "conductivity_over_relaxation_time_1e18_per_ohm_m_s": {"300 K": [0.1, 0.88, 7.4, null], "600 K": [0.083, 0.79, 7.2, null], "900 K": [0.18, 0.75, 6.9, null]}, "conductivity_over_relaxation_time_by_axis_1e18_per_ohm_m_s": {"a": {"300 K": [0.11, 0.92, 7.5, null], "600 K": [0.086, 0.82, 7.3, null], "900 K": [0.18, 0.77, 7.1, null]}, "c": {"300 K": [0.081, 0.79, 7.2, null], "600 K": [0.076, 0.74, 6.9, null], "900 K": [0.17, 0.7, 6.5, null]}}, "undoped_seebeck_coefficient_microvolt_per_K": {"300 K": -529, "600 K": -281, "900 K": -193}, "undoped_seebeck_coefficient_with_scattering_by_density_of_states_microvolt_per_K": {"300 K": -774, "600 K": -390, "900 K": -262}, "undoped_seebeck_coefficient_by_axis_microvolt_per_K": {"a": {"300 K": -496, "600 K": -276, "900 K": -194}, "c": {"300 K": -601, "600 K": -292, "900 K": -190}}, "undoped_conductivity_over_relaxation_time_1e18_per_ohm_m_s": {"300 K": 6e-05, "600 K": 0.02, "900 K": 0.2}, "undoped_conductivity_over_relaxation_time_by_axis_1e18_per_ohm_m_s": {"a": {"300 K": 6.2e-05, "600 K": 0.02, "900 K": 0.2}, "c": {"300 K": 5.7e-05, "600 K": 0.019, "900 K": 0.19}}, "undoped_carriers_of_each_sign_per_cm3": {"300 K": 100000000000000.0, "600 K": 5.5e+16, "900 K": 7e+17}, "fermi_level_below_the_valence_band_top_eV": {"300 K": [-0.02, 0.05, 0.18, null], "600 K": [-0.13, -0.01, 0.16, null], "900 K": [-0.25, -0.09, 0.13, null]}, "conductivity_mass_in_electron_masses": {"300 K": [0.27, 0.32, 0.38, null], "600 K": [0.34, 0.35, 0.39, null], "900 K": [0.38, 0.38, 0.41, null]}, "seebeck_mass_in_electron_masses": {"300 K": [0.29, 0.38, 0.57, null], "600 K": [0.46, 0.49, 0.6, null], "900 K": [0.57, 0.58, 0.65, null]}, "highest_power_factor_over_relaxation_time_1e10_W_per_m_K2_s": {"300 K": 4.3, "600 K": 17, "900 K": 37}, "doping_at_that_power_factor_per_cm3": {"300 K": 9e+20, "600 K": 9e+20, "900 K": 1e+21}, "seebeck_coefficient_at_that_power_factor_microvolt_per_K": {"300 K": 29, "600 K": 57, "900 K": 82}, "with_a_coefficient_of_at_least_100_microvolt_per_K": {"highest_power_factor_over_relaxation_time_1e10_W_per_m_K2_s": {"300 K": 4.2, "600 K": 16, "900 K": 35}, "doping_at_that_power_factor_per_cm3": {"300 K": 5e+19, "600 K": 2e+20, "900 K": 6e+20}, "seebeck_coefficient_at_that_power_factor_microvolt_per_K": {"300 K": 102, "600 K": 101, "900 K": 101}}, "gap_of_these_bands_eV": 0.47}, "structure": {"cell": {"a": 4.157, "c": 5.88}, "sites": [["Ga", "2g", 0, 0.5, 0.2672], ["Sb", "1a", 0, 0, 0], ["As", "1c", 0.5, 0.5, 0.5]], "relaxed_in": "r²SCAN+rVV10", "starting_structure": "an ordered model of a disordered alloy, made by putting other elements into a structure from the Materials Project or the Crystallography Open Database and relaxing it with the learned potential PET-OMat"}, "ground_state": {"method": "r²SCAN+rVV10", "program": "dft", "energy_above_hull_meV_per_atom": 35, "magnetic_order": "none"}, "notes_on_the_results": {"notes": ["The bands are r²SCAN's, corrected by a fit to HSE06's own levels at 63 k-points. Near the edges the fit misses a point that is left out of it by about 3 meV, on average.", "The bands have a gap of 0.47 eV, against a gap of 0.14 eV in r²SCAN with spin–orbit coupling.", "Within 0.3 eV of their top, the valence bands have maxima at Γ (one valley) and at Γ (one valley, 0.09 eV lower).", "The undoped crystal's own electrons and holes change the coefficient by 10 μV/K or more up to 10¹⁸ per cm³ at 600 K and up to 10¹⁹ at 900 K, and the second set's often at heavier doping and lower temperature too. Those values hang on the gap, and on giving electrons and holes the same relaxation time.", "The undoped values hang on the gap, and the coefficient above all on the assumption that electrons and holes have the same relaxation time. At 300 and 600 K they hold only for a perfect crystal, since a real one's defects can outnumber so few carriers.", "A null Seebeck coefficient at one doping is where the Fermi level would lie over 0.5 eV beyond the gap, which wasn't calculated.", "The highest power factor is sought among the dopings of 10¹⁷ to 10²¹ per cm³ that give the coefficient the carriers' own sign, and leave the Fermi level within 0.5 eV of the gap. At 300, 600 and 900 K it is still rising at one of those limits. At 300, 600 and 900 K its coefficient is under 100 μV/K in size, so the carriers' own conduction of heat would leave a poor thermoelectric.", "The remaining notes are on the crystal's structure and ground state.", "In r²SCAN+rVV10, a gap as narrow as this crystal's is often half the real one, or less."]}, "run_times": {"this_property": ["r²SCAN single point, 2 runs (4 atoms): 5 s (96 k-points) and 7 s (392 k-points) on 4 vCPUs (AMD EPYC).", "r²SCAN single point with band energies, 3 runs (4 atoms, 216 k-points): from 7 s (bands at 13 k-points) to 9 s (bands at 138 k-points) on 4 vCPUs (AMD EPYC), summing to 23 s.", "r²SCAN+SOC single point with band energies, 3 runs (4 atoms, 245 k-points): from 14 s (bands at 15 k-points) to 24 s (bands at 50 k-points) on 4 vCPUs (Intel Xeon), summing to 55 s.", "r²SCAN+SOC single point with band energies, 2 runs (4 atoms, 245 k-points): 10 s (bands at 80 k-points) and 13 s (bands at 81 k-points) on 16 vCPUs (AMD EPYC).", "Gaussian-process model of a hybrid's correction to the bands, 3 runs: 1 to 2 s each on 4 vCPUs (AMD EPYC), summing to 4 s.", "HSE06+SOC single point with band energies, 2 runs (4 atoms, 64 k-points, light settings): 61 s (bands at 28 k-points) and 68 s (bands at 20 k-points) on 16 vCPUs (AMD EPYC).", "BoltzTraP2, band interpolation and Boltzmann transport (4 atoms, 10 bands, 200 irreducible k-points): 15 s on 4 vCPUs (AMD EPYC).", "BoltzTraP2, band interpolation and search for valleys (4 atoms, 10 bands, 200 irreducible k-points): 12 s on 4 vCPUs (AMD EPYC).", "Together these used 49 vCPU-minutes."]}}